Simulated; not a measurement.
{"formula": "Cs2CrSe2S", "space_group": "C2/c", "property": "effective masses", "method": {"name": "r²SCAN+rVV10 without spin–orbit coupling or phonons, as the bare bands' conductivity masses, averaged over each edge's carriers at 300 K", "program": "The DFT code and BoltzTraP2 26.3.1", "known_error": "We have no test on magnets, whose masses depend strongly on the functional."}, "notes": ["A carrier's mass is the harmonic mean over directions.", "The distance to the next band is the least at one k-point, among the states within 0.1 eV of the edge.", "A density-of-states mass is that of one band with both spins which would hold as many carriers.", "The moments are held in their order, which a real crystal may have lost at 300 K. Another order, even of nearly the same energy, can halve or double a heavy mass.", "Coordinates of k are in the reciprocal axes of the conventional cell.", "The remaining notes are on the crystal's structure and ground state.", "Without a U, the gap in r²SCAN+rVV10 of a compound with moments on an open d shell can be several times too narrow.", "r²SCAN+rVV10 can choose the wrong magnetic order, or give one to a crystal that really has none."], "caution": "Some of these results are doubtful; see the notes after them.", "structure": {"cell": {"a": 12.772, "b": 8.946, "c": 6.853, "beta": 95.83}, "sites": [["Cs", "8f", 0.1519, 0.149, 0.1966], ["Cr", "4e", 0, 0.577, 0.25], ["Se", "8f", 0.1239, 0.4643, 0.4876], ["S", "4e", 0, 0.8204, 0.25]], "relaxed_in": "r²SCAN+rVV10", "starting_structure": "a calculated one, made by putting other elements into a structure from the Materials Project or the Crystallography Open Database and relaxing it with the learned potential PET-OMat"}, "values": {"electron_mass_mₑ": 2.5, "electron_masses_by_direction_mₑ": {"at 2° from the normal to the ab plane": 1.1, "along b": 4.6, "at 2° from a": 18}, "electron_density_of_states_mass_mₑ": 4.3, "effective_density_of_conduction_states_at_300_K_per_cm3": 2.3e+20, "conduction_bottom_at": "zone-boundary point k = (1, 0, 0)", "distance_to_the_next_conduction_band_of_its_spin_eV": 0.0, "distance_to_the_conduction_bottom_of_the_other_spin_eV": 1.18, "hole_mass_mₑ": 2.6, "hole_masses_by_direction_mₑ": {"at 18° from [10−1]": 1.1, "along b": 7.6, "at 16° from [101]": 8.8}, "hole_density_of_states_mass_mₑ": 3.9, "effective_density_of_valence_states_at_300_K_per_cm3": 2e+20, "valence_top_at": "Γ", "distance_to_the_next_valence_band_of_its_spin_eV": 0.1, "distance_to_the_valence_top_of_the_other_spin_eV": 0.27}, "ground_state": {"method": "r²SCAN+rVV10", "program": "dft", "energy_above_hull_meV_per_atom": 74, "magnetic_order": "ferromagnetic"}, "notes_on_the_results": {"notes": ["The conduction band comes within 0.02 eV of its bottom at Γ too.", "The gap of these bands, 0.38 eV, is well under HSE06's, 0.81, but HSE06 can overstate the gaps of such compounds, so either may be the nearer.", "The real crystal may be a metal, without these band edges."]}, "run_times": {"this_property": ["r²SCAN+rVV10 single point with band energies, 6 runs (12 atoms, 120 k-points, spin-polarised): from 26 s (bands at 1 k-point) to 1.9 min (bands at 320 k-points) on 16 vCPUs (Intel Xeon), summing to 5.8 min.", "BoltzTraP2, band interpolation and Boltzmann transport (12 atoms, 6 bands, 557 irreducible k-points): 4 s on 4 vCPUs (Intel Xeon).", "Together these used 93 vCPU-minutes."]}}